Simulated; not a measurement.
{"formula": "CaRhIrP2", "space_group": "P3_221", "property": "band gap under pressure", "method": {"name": "r²SCAN, from cells of slightly less and more volume with the shape and atoms relaxed, at 0 K", "program": "dft", "known_error": "In our tests of r²SCAN on nine mostly stiff crystals without moments, the gap's dE/d ln V was on average 1.0 eV from the measured one and its dE/dP 7 meV per GPa, though a soft crystal's error per GPa can be many times that."}, "notes": ["The slopes leave out spin–orbit coupling, which can change them."], "caution": "Some of these results are doubtful; see the notes after them.", "structure": {"cell": {"a": 6.625, "c": 6.993}, "sites": [["Ca", "3a", 0.3963, 0, "2/3"], ["Rh", "3a", 0.8661, 0, "2/3"], ["Ir", "3b", 0.4814, 0, "1/6"], ["P", "6c", 0.1146, 0.7758, 0.0419]], "relaxed_in": "r²SCAN", "starting_structure": "a calculated one, made by putting other elements into a structure from the Materials Project or the Crystallography Open Database and relaxing it with the learned potential PET-OMat"}, "values": {"gap_slope_with_pressure_meV_per_GPa": 6.7, "gap_slope_with_log_volume_eV": -0.96, "least_direct_gap_slope_with_log_volume_eV": -1.29, "hydrostatic_bulk_modulus_GPa": 142}, "ground_state": {"method": "r²SCAN", "program": "dft", "energy_above_hull_meV_per_atom": 0, "band_gap_eV": 0.39, "band_gap_with_spin_orbit_eV": 0.32, "magnetic_order": "none"}, "notes_on_the_results": {"notes": ["With 1% less and more volume (steps of 0.01 in ln V), and the shape and atoms relaxed, the pressure changes by +1.46 and −1.39 GPa, which is a bulk modulus of 142 GPa. Each 1% of volume changes a by 0.36% and c by 0.29%.", "The r²SCAN gap changes by +10 meV when squeezed and by −10 meV when stretched, so dE/d ln V is −0.96 eV and dE/dP is 6.7 meV per GPa.", "The least direct gap changes by +13 meV when squeezed and by −13 meV when stretched, so its dE/d ln V is −1.29 eV and its dE/dP is 9.1 meV per GPa.", "A slope of under 1 eV in the volume is within the method's error, so even its sign is unsure.", "The remaining notes are on the crystal's structure and ground state.", "In r²SCAN, a gap as narrow as this crystal's is often half the real one, or less."]}, "run_times": {"this_property": ["r²SCAN relaxation in a fixed cell, 5 runs (15 atoms, 144 k-points): from 12 s (1 step) to 29 s (4 steps) on 16 vCPUs (AMD EPYC), summing to 96 s.", "r²SCAN single point with band energies, 3 runs (15 atoms, 5×5×5 k-mesh): from 11 s to 14 s (both of those: bands at 53 k-points) on 16 vCPUs (AMD EPYC), summing to 36 s.", "Together these used 35 vCPU-minutes."]}}